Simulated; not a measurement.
{"formula": "Al2O3", "space_group": "R-3c", "property": "a dopant's or impurity's charge states, levels and formation energy", "of": {"defect": "F on O's site"}, "series": ["Guests on O's site in Al2O3 (R-3c)", "F on O's site in different crystals"], "results": {"r²SCAN": {"method": {"name": "r²SCAN supercell at one k-point, searched from several starting structures in PBEsol, corrected for its size, and set against HSE06's band edges, with the energies of the states that are stable or nearly so from a larger supercell of 190 atoms", "program": "VASP 6.6.1 for the supercells and the alignment of the band edges, and our DFT code for the host's permittivities, gap in HSE06 and competing phases, with our own scripts for the search, the relaxations and the size correction", "known_error": "As it's run here, 16 levels of single donors were 0.12 eV from measured ones on average, or 39% of their mean depth. It gave no value for 4 more, which may be the harder ones. The tests of the method as it's run here weren't blind: the calculation, and our rules for which values count, were refined after results on those cases had been seen, though nothing was fitted to them. With earlier builds and no larger supercell, a blind test missed our pass mark on 20 donors, whose depths were 0.15 eV from measured ones on average (75% of the mean depth). Formation energies were checked only for 8 interstitial 3d metals in Si, and were 0.43 eV (16%) from measured ones on average, and mostly too low.", "formation_energies": "They are VASP's, all lowered by 0.10 eV, which is our DFT code's difference from it on single points at a charge of +1, each with its own elements. That is because VASP's PAW files here are lighter."}, "values": {"host_band_gap_in_HSE06_eV": 8.11, "stable_charges": [1, -1], "further_charges_may_be_stable": true, "transition_levels": [{"charges": "+1/-1", "above_valence_band_eV": 7.67, "below_conduction_band_eV": 0.44}], "formation_energy_with_fermi_level_at_valence_band_top_eV": {"+1": -3.86, "-1": 11.48}, "formation_energy_with_fermi_level_in_mid_gap_eV": 0.2, "growth_for_these_energies": {"favours_the_defect": "most", "chemical_potentials_from_elements_at_0_K_eV": {"F": -5.17, "O": -5.51}, "in_equilibrium_with": ["elemental Al", "solid AlF₃ from the Materials Project"]}}, "bader_charges": {"method": "Bader's partition of r²SCAN's density in our DFT code, on VASP's structures and spins, in units of e. They are usually much smaller than formal charges.", "by_the_cell's_charge": {"+1": {"guest": -0.95, "atom_that_it_replaces": -1.73, "nearest_neighbours": [{"element": "Al", "count": 4, "mean_charge": 2.6, "in_the_perfect_crystal": 2.6}]}, "−1": {"guest": -1.0, "atom_that_it_replaces": -1.73, "nearest_neighbours": [{"element": "Al", "count": 2, "mean_charge": 2.3, "in_the_perfect_crystal": 2.6}]}}}, "second_code": {"method": "Our DFT code repeated the stable states in r²SCAN as single points on VASP's structures and spins, with its own PAW files and its own energies of the elements. It then searched each for a lower electronic state, with the spin free and the atoms held. The structures, the band edges, any change in a larger supercell and any hydrogen-like estimate are taken from the first calculation, so those aren't checked.", "formation_energy_from_the_elements_in_mid_gap": {"VASP_eV": 0.65, "dft_eV": 0.54, "difference_as_percent": -15.8}, "search_by_charge": {"+1": "It found no state more than 0.05 eV lower.", "−1": "It found no state more than 0.05 eV lower."}}}, "HSE06": {"method": {"name": "HSE06 supercell at one k-point, with the atoms relaxed from where r²SCAN left them after a search in PBEsol, and corrected for its size, with r²SCAN's changes of energy in a larger supercell of 190 atoms", "program": "Our DFT code, after the semilocal runs in VASP 6.6.1, with our own scripts for the search, the relaxations and the size correction", "known_error": "As it's run here, 19 levels of single donors were 0.10 eV from measured ones on average, or 32% of their mean depth. It gave no value for 1 more, which may be the harder ones. The tests of the method as it's run here weren't blind: the calculation, and our rules for which values count, were refined after results on those cases had been seen, though nothing was fitted to them. With an earlier build of VASP, no larger supercell and the atoms held, a blind test missed our pass mark on 20 donors, whose depths were 0.13 eV from measured ones on average (59% of the mean depth)."}, "values": {"host_band_gap_eV": 8.12, "stable_charges": null, "transition_levels": [{"charges": "+1/-1", "above_valence_band_eV": null, "below_conduction_band_eV": null}]}}, "DD-RSH-CAM": {"method": {"name": "DD-RSH-CAM supercell at one k-point, with the atoms relaxed from where r²SCAN left them after a search in PBEsol, and corrected for its size, with r²SCAN's changes of energy in a larger supercell of 190 atoms", "program": "Our DFT code, after the semilocal runs in VASP 6.6.1, with our own scripts for the search, the relaxations and the size correction", "known_error": "As it's run here, 20 levels of single donors were 0.15 eV from measured ones on average, or 50% of their mean depth, and mostly too deep. The tests of the method as it's run here weren't blind: the calculation, and our rules for which values count, were refined after results on those cases had been seen, though nothing was fitted to them. With an earlier build of VASP, no larger supercell and the atoms held, a blind test missed our pass mark on 17 donors, whose depths were 0.19 eV from measured ones on average (79% of the mean depth)."}, "values": {"host_band_gap_eV": 9.99, "stable_charges": null, "transition_levels": [{"charges": "+1/-1", "above_valence_band_eV": null, "below_conduction_band_eV": null}]}}}, "agreement": "This defect has settled charges or levels only in r²SCAN, so no other functional confirms them.", "formation_energy_from_the_elements_in_mid_gap": {"about": "The guest comes from its element at 0 K, and any atom that it replaces returns to its own, so no compound limits their chemical potentials. The Fermi level is in the middle of HSE06's gap, and each method has its own lowest charge there. The elements have r²SCAN's structures and magnetic orders in each method, but for weak moments and moves worth under 0.05 eV, and any change that r²SCAN found in a larger supercell is added in each. Unless it's noted otherwise, the r²SCAN and rev-vdW-DF2 values are VASP's, shifted by our DFT code's difference from it on single points in r²SCAN. The HSE06 value comes from the same code and supercells as its levels, with no dispersion forces. The rev-vdW-DF2 value comes from single points in VASP on r²SCAN's structures and spins, at each charge within 0.5 eV of the lowest in r²SCAN. HSE06's and rev-vdW-DF2's formation energies haven't been checked against measurements.", "r²SCAN": {"program": "VASP, shifted towards our DFT code", "charge": 1, "energy_eV": 0.54}, "HSE06": {"program": "our DFT code", "charge": 1, "energy_eV": 0.61, "by_charge_with_fermi_level_at_valence_band_top_eV": {"+1": -3.45}}, "rev-vdW-DF2": {"program": "VASP, shifted towards our DFT code", "charge": 1, "energy_eV": 0.7}, "agreement": {"on_the_sign": "they agree", "spread_eV": 0.16, "spread_as_percent_of_the_mean_size": 26}}, "explaining_quantities": {"about": "These are for the first supercell, and the charges that came out stable, except those whose energy is only an estimate. Each functional relaxes from the last one's structure, and stops once it's predicted to gain under 8 meV more (16 in r²SCAN, after its first step), so distances may be a few hundredths of an Å off its own minimum, or still the last one's. One k-point can split bonds that should be equal, by as much as 6% for a soft centre in a narrow gap, and so a splitting of that size doesn't show a real distortion. A guest's move off its site may be false too. Orbitals are Kohn–Sham ones at the supercell's one k-point, which misses the band edges, and count from that functional's own valence-band top with no correction for the cell's charge, so they aren't transition levels. The nearest atoms needn't all be bonded.", "host_band_edges_on_r²SCAN's_structure_with_the_mean_potentials_aligned": {"r²SCAN": {"valence_band_top_eV": 0.0, "conduction_band_bottom_eV": 7.15}, "HSE06": {"valence_band_top_eV": -0.88, "conduction_band_bottom_eV": 7.23}}, "host_static_permittivity_in_r²SCAN_principal_values": [9.4, 9.4, 11.4], "r²SCAN": {"moments_and_shares": "within VASP's atomic spheres", "nearest_atoms_of_the_replaced_atom_Å": {"Al": [1.86, 1.86, 1.97, 1.97]}, "by_charge": {"+1": {"no_atom_moved_in_this_functional": true, "nearest_atoms_Å": {"Al": [1.95, 1.95, 2.15, 2.17]}, "guest_off_its_site_Å": 0.1, "largest_move_of_a_host_atom_Å": 0.14, "the_cell's_moment_μB": 0, "highest_filled_orbital": {"eV": -0.17, "percent_on_the_guest": 0}, "lowest_empty_orbital": {"eV": 7.8, "percent_on_the_guest": 3}}, "-1": {"nearest_atoms_Å": {"Al": [1.75, 1.98], "O": [2.21, 2.27]}, "guest_off_its_site_Å": 1.18, "largest_move_of_a_host_atom_Å": 0.35, "the_cell's_moment_μB": 0, "highest_filled_orbital": {"eV": 4.46, "percent_on_the_guest": 18}, "lowest_empty_orbital": {"eV": 8.13, "percent_on_the_guest": 2}}}}, "HSE06": {"moments_and_shares": "Hirshfeld's and Voronoi's, in our DFT code", "nearest_atoms_of_the_replaced_atom_Å": {"Al": [1.86, 1.86, 1.97, 1.97]}, "by_charge": {"+1": {"is_settled": false, "no_atom_moved_in_this_functional": true, "nearest_atoms_Å": {"Al": [1.95, 1.95, 2.15, 2.17]}, "guest_off_its_site_Å": 0.1, "largest_move_of_a_host_atom_Å": 0.14, "the_cell's_moment_μB": 0, "highest_filled_orbital": {"eV": -0.18, "percent_on_the_guest": 0}, "lowest_empty_orbital": {"eV": 8.81, "percent_on_the_guest": 4}}, "-1": {"is_settled": false, "nearest_atoms_Å": {"Al": [1.74, 1.97], "O": [2.21, 2.28]}, "guest_off_its_site_Å": 1.17, "largest_move_of_a_host_atom_Å": 0.37, "the_cell's_moment_μB": 0, "highest_filled_orbital": {"eV": 4.8, "percent_on_the_guest": 13}, "lowest_empty_orbital": {"eV": 9.11, "percent_on_the_guest": 2}}}}, "DD-RSH-CAM": {"moments_and_shares": "Hirshfeld's and Voronoi's, in our DFT code", "nearest_atoms_of_the_replaced_atom_Å": {"Al": [1.86, 1.86, 1.97, 1.97]}, "by_charge": {"+1": {"is_settled": false, "nearest_atoms_Å": {"Al": [1.95, 1.95, 2.17, 2.18]}, "guest_off_its_site_Å": 0.11, "largest_move_of_a_host_atom_Å": 0.15, "the_cell's_moment_μB": 0, "highest_filled_orbital": {"eV": -0.19, "percent_on_the_guest": 0}, "lowest_empty_orbital": {"eV": 10.78, "percent_on_the_guest": 4}}, "-1": {"is_settled": false, "nearest_atoms_Å": {"Al": [1.7, 1.94], "O": [2.24, 2.24]}, "guest_off_its_site_Å": 1.14, "largest_move_of_a_host_atom_Å": 0.42, "the_cell's_moment_μB": 0, "highest_filled_orbital": {"eV": 5.3, "percent_on_the_guest": 12}, "lowest_empty_orbital": {"eV": 11.07, "percent_on_the_guest": 2}}}}}, "structure": {"host": {"relaxed_in": "r²SCAN", "relaxed_by": "our DFT code", "cell": {"a": 4.759, "c": 12.996}, "sites": [["Al", "12c", 0, 0, 0.1481], ["O", "18e", 0.3064, 0, 0.25]], "starting_structure": "a measured one from the Crystallography Open Database"}, "defect_in_r²SCAN": {"supercell_vectors_Å": [[-4.759, -8.244, 0.0], [-9.519, 0.0, 0.0], [-4.759, -2.748, -8.664]], "the_16_nearest_atoms_from_the_guest_by_charge_Å": {"+1": [["Al", 0.89, 1.47, -0.92], ["Al", 0.89, -1.47, 0.93], ["Al", -1.64, 0.01, -1.39], ["Al", -1.65, -0.01, 1.41], ["O", -2.25, 1.23, 0.0], ["O", -2.25, -1.23, 0.02], ["O", -0.63, 1.36, -2.13], ["O", -0.63, -1.36, 2.15], ["O", 1.55, 0.13, -2.15], ["O", 1.55, -0.13, 2.16], ["O", -0.82, -1.45, -2.13], ["O", -0.82, 1.45, 2.14], ["O", 2.47, -1.27, 0.01], ["O", 2.47, 1.27, 0.0], ["O", 0.1, 2.85, 0.0], ["O", 0.1, -2.85, 0.02]], "-1": [["Al", 0.34, 0.74, -1.55], ["Al", 0.08, -1.97, -0.08], ["O", 1.14, -0.88, 1.67], ["O", -1.45, 0.76, 1.58], ["O", 2.06, 0.59, -0.75], ["Al", -2.15, -0.76, 0.63], ["O", -0.47, 2.21, -0.7], ["Al", 0.28, 0.61, 2.33], ["O", 1.2, 2.01, 1.49], ["O", 1.88, -1.96, -0.67], ["O", -1.18, -2.09, 1.49], ["Al", 2.64, -0.74, 0.67], ["Al", -2.1, 2.02, 0.2], ["Al", -2.03, -0.81, -1.95], ["O", -2.81, 0.53, -0.64], ["O", 1.02, -0.61, -2.83]]}}}, "notes": {"on all the methods": ["Charges from +1 to −1 were calculated, in a supercell of 80 atoms whose images lie 9.5 Å apart. There, at one mean-value k-point, away from Γ, VASP relaxed 31 defect structures with PBEsol, and then, with r²SCAN, the best at each charge that the defect held. A relaxation stops, often at its first step in the second functional, once it is predicted to gain under 4 meV more in the first or 8 meV in the second (16 after its first step), and that gain is counted. One that runs out of steps may have up to 50 meV left. The size correction (after Kumagai and Oba) uses a static permittivity of 9.4 to 11.4 by axis. Of the structures in PBEsol, 16 began from random distortions, at charges of +1 and −1. Where PBEsol left other forms near the best there, the lowest few were relaxed in r²SCAN too. Last, two in PBEsol began from the best structure of a nearby charge. That stage found no clearly lower state that is counted.", "Only the nearest neighbours are listed, so longer bonds may be left out.", "Every value leaves out spin–orbit coupling, which in r²SCAN hardly changes the host's gap.", "The host was relaxed with its symmetry kept. On a coarser k-mesh that both codes took, VASP's gap with the supercell's PAW files differs from our DFT code's in HSE06 by −0.025 eV (−0.3%), and in DD-RSH-CAM by −0.117 eV (−1.2%). The conduction-band bottom is set by our DFT code's gap, so depths below it from VASP's cells would change by as much against VASP's own.", "DD-RSH-CAM's share of exact exchange comes from the electronic permittivity in r²SCAN, and wasn't made self-consistent. Fitted to the screening in the random-phase approximation on r²SCAN's bands, its inverse range is 1.56 Å⁻¹.", "The search can still miss a lower structure. In 91 settled defects of a random sample, twelve further random starting structures at each charge that they held lowered the least energy at some Fermi level by over 0.1 eV in 11, in r²SCAN's first supercell. The median of those falls was 0.4 eV (17% of the gap), and the largest 1.9 eV. Counting unstable charges too, 27 of 424 states fell by over 0.1 eV. This record's values include no such further random structures.", "To scale any error here, 0.1 eV is 1.2% of this crystal's gap in HSE06. The tests and other runs of ours that the methods' notes cite mostly used earlier builds of the programs."], "on r²SCAN": ["Aligned by the mean electrostatic potential, HSE06's valence-band top lies 0.88 eV below r²SCAN's, and its conduction-band bottom 0.07 eV above r²SCAN's, whose gap is 7.15 eV with the supercell's settings. Unless it is said below, a deep level stays put while those edges move, so its depth changes by that edge's shift.", "With r²SCAN, VASP also relaxed the states that are stable or nearly so in a larger supercell, of 190 atoms whose images lie 12.7 Å apart, and corrected them likewise. That changed their energies by 0.00 eV at +1 and −0.06 eV at −1. The results include those changes, while the structures are the first cell's. Any other charge takes the change of the nearest one that was repeated. Counting from the valence-band top, the first cell alone gave (+1/−1) unsettled at 7.70 eV.", "The level (+1/−1) is where those two charges cross, but the charge 0 may be stable between them, since the search for a trapped electron found, as its lowest, one that has at most a quarter of its orbital on any one atom, and whose depth this method can't give. Such a carrier can still be a small polaron that one atom shares with its neighbours. By r²SCAN or r²SCAN+rVV10, with the self-interaction taken out, most that we examined had over two thirds of their orbital on seven atoms. The charge of −1 may not be stable at all, since the state at a charge of 0 may lie lower.", "At a charge of +1, it has 4 Al at 1.95 to 2.17 Å, where O had 4 Al at 1.86 to 1.97 Å. At a charge of −1, it has 2 Al at 1.75 to 1.98 Å, where O had 4 Al at 1.86 to 1.97 Å (of which 2 Al are now 2.36 to 2.92 Å away), and lies 1.2 Å off the site.", "These further numbers aren't settled. A state at a charge of 0 isn't counted, since a carrier might trap itself more deeply. If it is counted, then by r²SCAN's own states, at +1, 0 and −1, (+1/0) lies 0.42 eV inside the conduction band. A carrier in a wide orbital is counted from its band edge there, and moves with it from r²SCAN to HSE06. The energy of an electron in a wide orbital depends on the cell. At its one k-point, the perfect crystal's lowest empty level lies 0.89 eV above the conduction-band bottom. At a charge of 0 the search for a trapped electron found one that is bound by 0.81 eV, but only 20% of it lies on its leading atom. The distortion that traps the electron costs 2.69 eV, so that its light would peak at 4.61 eV.", "F₂ and O₂ are taken as no richer than at 1000 K and 1 bar, and all else is at 0 K. With the Fermi level less than 3.86 eV above the valence-band top its energy is below zero, so it would form until it had pushed the Fermi level back.", "HSE06 often makes so wide a gap too narrow, by a few tenths of an eV or, in the widest, by over 2 eV, so levels may lie further from one edge or both than is given, and one just inside the true gap may be missed. The edges' error also passes into the formation energies of charged states, and of those with a shallow or localised carrier.", "The chemical potentials rest on energies at 0 K in r²SCAN, by our DFT code, of the elements, the host and any competing phases, each relaxed within its symmetry and searched for lower magnetic states in small cells. Those phases were picked from lists of known and predicted crystals by earlier calculations and learned potentials' estimates, so one may have been missed. Unmeasured cells that seem to be only the host with a little of the guest weren't counted.", "Between the charges +1 and −1 this F's Bader charge changes by only 0.05 e, so the carriers that make that difference probably lie mostly on the host's atoms."], "on HSE06": ["Our DFT code then relaxed the perfect cell and three of the defect's structures in HSE06, on the same lattice. The perfect cell's atoms hardly moved. The valence-band top and the gap of 8.12 eV are HSE06's by our DFT code for the crystal's own cell, whose atoms were relaxed likewise, but on a k-mesh and with its symmetry kept. That widened the gap by 0.01 eV.", "At each structure's end our DFT code searched for a lower electronic state, with the net spin free. The atoms were held in that search, so it can miss a state that is lower only once they have moved. For the states that count it found none more than 0.03 eV lower.", "With r²SCAN, VASP also relaxed the states that are stable or nearly so in a larger supercell, of 190 atoms whose images lie 12.7 Å apart, and corrected them likewise. That changed their energies by 0.00 eV at +1 and −0.06 eV at −1. HSE06 wasn't run in that cell, and its energies at those charges are given the same changes. Any other charge takes the change of the nearest one that was repeated.", "As the Fermi level rises through the gap, the defect's charge seems to go from +1 to −1. (+1/−1) isn't settled: at a charge of 0, the search for a trapped electron found, as its lowest, one that has at most a quarter of its orbital on any one atom, and whose depth this method can't give. Such a carrier can still be a small polaron that one atom shares with its neighbours. By r²SCAN or r²SCAN+rVV10, with the self-interaction taken out, most that we examined had over two thirds of their orbital on seven atoms. Whatever that state's energy, the charges +1 and −1 cross 7.52 eV above the valence-band top and 0.60 eV below the conduction-band bottom, so the donor level is at least that deep. The charge of −1 may not be stable at all, since the state at a charge of 0 may lie lower.", "Counting from the valence-band top, the study from r²SCAN's energies, in HSE06's gap of 8.11 eV on r²SCAN's structure, has (+1/−1) unsettled at 7.67 eV.", "At a charge of +1, it has 4 Al at 1.95 to 2.17 Å, where O had 4 Al at 1.86 to 1.97 Å. At a charge of −1, it has 2 Al at 1.74 to 1.97 Å, where O had 4 Al at 1.86 to 1.97 Å (of which 2 Al are now 2.37 to 2.91 Å away), and lies 1.2 Å off the site.", "The defect's own relaxation in HSE06 gained 0.00 eV at +1 and 0.01 eV at −1.", "These further numbers aren't settled. A state at a charge of 0 isn't counted, since a carrier is held only weakly or loosely, and a distortion that wasn't calculated might trap it. If it is counted, then by HSE06's own states, at +1, 0 and −1, (+1/0) lies 0.28 eV inside the conduction band, and the uncounted state at a charge of 0 misses being stable by 0.88 eV. The energy of an electron in a wide orbital depends on the cell. At its one k-point, the perfect crystal's lowest empty level lies 0.92 eV above the conduction-band bottom, and the electron gains up to 0.19 eV by exchange with itself.", "HSE06 often makes so wide a gap too narrow, by a few tenths of an eV or, in the widest, by over 2 eV, so levels may lie further from one edge or both than is given, and one just inside the true gap may be missed."], "on DD-RSH-CAM": ["Our DFT code then relaxed the perfect cell and three of the defect's structures in DD-RSH-CAM, on the same lattice. The perfect cell's atoms hardly moved. The valence-band top and the gap of 9.99 eV are DD-RSH-CAM's by our DFT code for the crystal's own cell, whose atoms were relaxed likewise, but on a k-mesh and with its symmetry kept. That widened the gap by 0.01 eV. DD-RSH-CAM's share of exact exchange falls from 100% at short range to 32% at long range, which is the inverse of the crystal's electronic permittivity, and is half way between at 0.3 Å.", "At each structure's end our DFT code searched for a lower electronic state, with the net spin free. The atoms were held in that search, so it can miss a state that is lower only once they have moved. For the states that count it found none more than 0.03 eV lower.", "With r²SCAN, VASP also relaxed the states that are stable or nearly so in a larger supercell, of 190 atoms whose images lie 12.7 Å apart, and corrected them likewise. That changed their energies by 0.00 eV at +1 and −0.06 eV at −1. DD-RSH-CAM wasn't run in that cell, and its energies at those charges are given the same changes. Any other charge takes the change of the nearest one that was repeated.", "As the Fermi level rises through the gap, the defect's charge seems to go from +1 to −1. (+1/−1) isn't settled: at a charge of 0, the search for a trapped electron found, as its lowest, one that has at most a quarter of its orbital on any one atom, and whose depth this method can't give. Such a carrier can still be a small polaron that one atom shares with its neighbours. By r²SCAN or r²SCAN+rVV10, with the self-interaction taken out, most that we examined had over two thirds of their orbital on seven atoms. Whatever that state's energy, the charges +1 and −1 cross 8.89 eV above the valence-band top and 1.10 eV below the conduction-band bottom, so the donor level is at least that deep. The charge of −1 may not be stable at all, since the state at a charge of 0 may lie lower.", "Counting from the valence-band top, the study from r²SCAN's energies, in HSE06's gap of 8.1 eV, has (+1/−1) unsettled at 7.67 eV.", "At a charge of +1, it has 4 Al at 1.95 to 2.18 Å, where O had 4 Al at 1.86 to 1.97 Å. At a charge of −1, it has 2 Al at 1.70 to 1.94 Å, where O had 4 Al at 1.86 to 1.97 Å (of which 2 Al are now 2.46 to 2.89 Å away), and lies 1.1 Å off the site.", "The defect's own relaxation in DD-RSH-CAM gained 0.01 eV at +1 and 0.06 eV at −1.", "These further numbers aren't settled. A state at a charge of 0 isn't counted, since a carrier is held only weakly or loosely, and a distortion that wasn't calculated might trap it. If it is counted, then by DD-RSH-CAM's own states, at +1, 0 and −1, the metastable (+1/0) lies 0.10 eV below the conduction-band bottom, and the uncounted state at a charge of 0 misses being stable by 1.00 eV. The energy of an electron in a wide orbital depends on the cell. At its one k-point, the perfect crystal's lowest empty level lies 1.00 eV above the conduction-band bottom, and the electron gains up to 0.65 eV by exchange with itself.", "In our tests on oxides of Zn, Cd or main-group metals, DD-RSH-CAM's gap was usually wider than the measured one, in nine of them by 0.7 eV on average. So this gap may be too wide, and levels may lie nearer one edge or both than is given."]}, "run_times": ["HSE06 single point, with a search for lower states, in our DFT code (80 atoms): 145 s on 8 vCPUs (AMD EPYC).", "HSE06 relaxation, with a search for lower states, in our DFT code, 4 runs (80 atoms): 11 to 22 s each on one H200.", "HSE06 band edges of the host in our DFT code (10 atoms): 10 s on 16 vCPUs (AMD EPYC).", "HSE06 relaxation of the host's own cell in our DFT code (10 atoms): 27 s on 8 vCPUs (Intel Xeon).", "HSE06 band edges of the host in our DFT code (10 atoms): 23 s on 8 vCPUs (AMD EPYC).", "DD-RSH-CAM single point, with a search for lower states, in our DFT code (80 atoms): 190 s on 8 vCPUs (AMD EPYC).", "DD-RSH-CAM relaxation, with a search for lower states, in our DFT code, 4 runs (80 atoms): 11 to 31 s each on one H200.", "DD-RSH-CAM band edges of the host in our DFT code (10 atoms): 16 s on 16 vCPUs (AMD EPYC).", "DD-RSH-CAM relaxation of the host's own cell in our DFT code (10 atoms): 128 s on 8 vCPUs (Intel Xeon).", "DD-RSH-CAM band edges of the host in our DFT code (10 atoms): 110 s on 8 vCPUs (Intel Xeon).", "HSE06 single point of a reference in our DFT code, 2 runs (2 atoms): 5 to 10 s each on 8 vCPUs (AMD EPYC).", "r²SCAN single point, with a search for lower states, in our DFT code, 3 runs (80 atoms): 38 to 53 s each on 8 vCPUs (AMD EPYC).", "r²SCAN single point of a reference in our DFT code, 2 runs (2 atoms): 5 to 12 s each on 8 vCPUs (AMD EPYC)."]}